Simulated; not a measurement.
{"formula": "La2Rh3Si5", "space_group": "Ibam", "property": "vacancy", "of": {"defect": "Rh vacancy", "site": ["Rh", "8j", 0.1101, 0.6384, 0], "charge": 0}, "method": {"name": "r²SCAN supercell, relaxed in a fixed cell", "program": "dft", "known_error": "In 25 pure metals the vacancy's energy was 0.3 eV from the measured one on average and up to 1.1 eV off; no alloy or metallic compound was checked, and of magnetic compounds only two oxides, whose O vacancies were 0.3 and 0.9 eV too high."}, "notes": ["It is in a supercell of 60 atoms that repeats every 10.0 Å.", "In the compound the chemical potential of Rh is at most its element's, and wherever it is lower, the vacancy costs less by as much.", "An element's sites are numbered in the order in which the structure lists them."], "values": {"formation_energy_with_its_atom_put_in_its_element_eV": 2.76, "the_same_with_no_atom_moved_eV": 3.13, "element_as": "fcc Rh (space group Fm-3m)", "change_of_net_moment_muB": 0.0}, "structure": {"cell": {"a": 10.027, "b": 11.903, "c": 5.866}, "sites": [["La", "8j", 0.2327, 0.3697, 0], ["Rh", "4a", 0, 0, 0.25], ["Rh", "8j", 0.1101, 0.6384, 0], ["Si", "4b", 0.5, 0, 0.25], ["Si", "8g", 0, 0.2261, 0.25], ["Si", "8j", 0.1492, 0.1075, 0]], "relaxed_in": "r²SCAN", "starting_structure": "a calculated one from the Materials Project"}, "ground_state": {"method": "r²SCAN", "program": "dft", "energy_above_hull_meV_per_atom": 0, "magnetic_order": "none"}, "notes_on_the_results": {"notes": ["Of the sites that DFT relaxed, the cheapest is Rh2.", "Relaxing moves the nearest atoms: 5 Si by up to 0.22 Å outwards.", "A learned potential (PET-OMat) gave DFT its first guesses, and found no other low minimum by pushing the atoms around this vacancy. Also relaxed: Rh1, 0.02 eV higher (its largest move is Si's 0.09 Å)."]}, "run_times": {"this_property": ["The learned potential PET-OMat, relaxations of a supercell with a vacancy (59 atoms, 2 defect positions): 49 s on 16 vCPUs (AMD EPYC).", "r²SCAN relaxation in a fixed cell, 3 runs (16 k-points): from 31 s (59 atoms, 5 steps) to 59 s (59 atoms, 8 steps) on 16 vCPUs (AMD EPYC), summing to 2.1 min.", "r²SCAN single point, 9 runs: from 19 s (59 atoms, 16 k-points) to 2.3 min (59 atoms, 144 k-points) on 16 vCPUs (AMD EPYC), summing to 8.0 min.", "r²SCAN single point (20 atoms, 48 k-points): 14 s on 4 vCPUs (AMD EPYC).", "Together these used 2.9 vCPU-hours.", "Its runs, timed or not, include those on the perfect crystal, but not any shared ones behind its element's energy."]}}